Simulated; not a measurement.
{"property": "core-level binding energies and their shifts (XPS)", "surface": "amorphous SiO₂ with 4.1 Si–CH₃ per nm²", "species": "butanal (butanal), after a reaction on the surface. It has become C5H11O (with CH3 from the slab, bonded to the surface's Si). Within the slab 1 Si–C bond opened.", "structure_from": "r²SCAN+rVV10 in our DFT code relaxed it, after a search with a learned potential. That search was for the whole adsorbate and met this product on the way, so other products may lie lower, and the barrier to it wasn't calculated. In that functional it lies at -1.97 eV from the clean slab and the free adsorbate.", "series": ["Core levels of the products of the adsorption of aldehydes and ketones on amorphous SiO₂ with 4.1 Si–CH₃ per nm², changing the groups on the carbonyl", "Core levels of the products of the adsorption of butanal on the metals, nitrides and oxides that meet in selective deposition, changing the surface", "Core levels of the products of the adsorption of butanal on amorphous SiO₂, changing how the surface is ended"], "slab": "The slab was cut from a glass that the learned potential PET-MAD-S 1.6 quenched from the melt, and that r²SCAN+rVV10 relaxed to zero stress. Its lower part is held, and the cut bonds there are capped with H or OH. That potential chose which silanols to condense, and annealed the top, and r²SCAN+rVV10 then chose among several forms. CH₃ took the place of every silanol's OH, and one Si bears two. Here its cell has 55 O, 29 Si, 32 H and 10 C in all, on 1.45 nm², which makes 0.69 of the added species per nm². This is one patch of 1.5 nm² of one glass, whose sites differ from each other and from other patches'. It has strained small rings, and hollows about 5 Å deep. Its CH₃ are crowded, so taking one off can also release strain.", "definition": "A binding energy is the energy that takes one electron out of that atom's core shell, with the other electrons relaxed and the nuclei held, as in the main line of an X-ray photoelectron spectrum (XPS). It counts from the clean face's vacuum level, with the substrate's own lines held where they are on the clean face, as spectra are aligned in practice. A measured spectrum counts from the sample's Fermi level, and so lies several eV lower, so it's the distances between the lines here, the substrate's included, that compare with one. A shift is this line less the other, so that a positive one is a higher binding energy. Its initial-state part is the change in the depth of the shell's Kohn–Sham level without a hole, and its final-state part is the rest, which is negative where the hole is better screened. Satellites, multiplets and vibrations are left out.", "method": "Plane-wave PAW DFT in VASP 6.6.1, in r²SCAN, HSE06 and PBEsol, all on that one structure, with a cutoff of 450 eV, real-space projectors, Gaussian smearing of 0.05 eV, the Γ point, and the Coulomb kernel cut off across the vacuum. The PAW files are O, Si_GW, H and C. Each energy is the difference of two self-consistent total energies, with and without the hole (ΔSCF). The hole is spherical and has no spin, and the rest of the core is frozen. The runs have no spin. The electron leaves the slab. Our own classical correction turns the thin slab, with a hole in every cell, into a thick solid with one hole. It treats the hole as a charge in a layered dielectric (after Komsa and Pasquarello, Phys. Rev. Lett. 110, 095505, 2013), whose permittivity is the slab's own answer to a field in r²SCAN. With a hole the bands' fillings are held, with few or no empty bands, so VASP's warnings of too few bands and of their order are expected. The energy is minimised until a step gains under 3 meV, or for at most 16 steps (twice, if those still gain over 30), in PBEsol from the ground state's orbitals, and then in each other functional from the last one's. That aims at the state which grows out of the ground state, though where the hole pulls an empty level down, electrons can drift into it. Charges are Bader's, from critic2, and count the hole's own. They're only a rough guide to a shift, since a hole makes its atom's basin swell, and the border between two atoms of one element moves easily. So a species' gain of Bader electrons overstates what the hole draws from the slab, most of all where its atom is bonded to the surface. A bond here is a distance within about 0.4 Å of the sum of two covalent radii.", "scale": "The calculation gives only differences, so each functional is made to match one measured line of each element, which no shift depends on: O 1s at 539.9 eV in H2O gas (as given by Ozaki et al., 2016); C 1s at 290.84 eV in CH4 gas (as given by Wang and Chong, 2025); Si 2p3/2 at 107.1 eV in SiH4 gas (our estimate from the 107.3 eV that Ozaki et al., 2016 give for Si 2p, which we take for the doublet's centre).", "known_errors": "Our lab check was on OH, water and small molecules on oxides, half of them on TiO₂. r²SCAN missed 14 measured shifts between two lines of one element in one sample by 0.30 eV on average, or 11% of their mean size (HSE06 by 0.31 eV and PBEsol by 0.29 eV), and by 1.1 at most, and had the right sign in 14 of the 14 of 0.2 eV or more. It missed 4 distances between lines of unlike elements by 0.34 eV on average, or 0.16% (HSE06 by 0.26 eV and PBEsol by 0.53 eV), and by 0.5 at most. That met our own marks. It had no case like this one, with such a species on this sort of substrate, so these values' errors may be larger. On the molecules by which we chose the PAW files, r²SCAN's shifts differed on average from those of all-electron PySCF, whose whole core relaxes, by 0.03 eV for O (2%; 8 molecules; 0.05 eV in the final-state part alone), 0.05 eV for C (1%; 10 molecules; 0.03 eV in the final-state part alone) and 0.18 eV for Si (7%; 6 molecules; 0.11 eV in the final-state part alone). In tests on a few insulators and semiconductors, a line moved by 0.03 eV on average and 0.16 at most with the holes twice as far apart, at the same coverage (21 holes, in PBEsol); by 0.03 eV on average and 0.10 at most with a thicker slab (9 holes, in PBEsol); by 0.01 eV on average and 0.08 at most with a finer k-mesh (15 holes, in PBEsol); by 0.03 eV on average and 0.13 at most with a cutoff of 600 eV and exact projectors (9 holes, in r²SCAN). Between our thin slabs of one compound, the distance of the substrate's own lines from each other varies by up to about 0.4 eV (0.7 in SrTiO₃). No shift of a surface species from a free molecule was checked against measurements, and such a one also has the error of the face's vacuum level. The lines are for this coverage, and include the field of the species in the other cells. In three PBEsol tests outside metals, a quarter of the coverage moved a line by 0.14 to 0.37 eV, or 14 to 27% of the species' change to the vacuum level. A line also depends on its structure: bonds 0.02 Å shorter moved one molecule's Hf 4f by 0.22 eV.", "substrate": {"about": "Its own lines are of a hole on one atom near the clean slab's middle, which is only 5 Å under its outermost atoms, moved by their initial-state shifts to the mean of that element's atoms there.", "binding_energy_eV": {"Si 2p3/2": {"r²SCAN": 108.09, "HSE06": 108.1, "PBEsol": 107.83}, "O 1s": {"r²SCAN": 537.34, "HSE06": 537.28, "PBEsol": 537.31}}, "standard_deviation_of_those_atoms'_levels_in_r²SCAN_eV": {"Si": 0.22, "O": 0.18}, "electronic_permittivity_in_the_slab's_middle_in_r²SCAN": 2.3, "change_of_the_vacuum_level_from_the_clean_face's_in_r²SCAN_eV": 0.15}, "lines": [{"line": "O 1s", "atom": "O1", "which_is": "O in C4H8O, bonded to C, and to Si of the surface", "atoms_like_it_with_itself": 1, "bond_lengths_ang": {"C": [1.45], "surface Si": [1.62]}, "height_over_the_clean_face's_outermost_heavy_atom_ang": -0.8, "binding_energy_eV": {"r²SCAN": 536.73, "HSE06": 536.7, "PBEsol": 536.8}, "shifts": [{"from": "the substrate's own line", "eV": {"r²SCAN": -0.61, "HSE06": -0.58, "PBEsol": -0.51}, "initial-state_part_in_r²SCAN_eV": -0.47, "final-state_part_in_r²SCAN_eV": -0.14}, {"from": "free butanal's O bonded to C", "eV": {"r²SCAN": -1.47, "HSE06": -1.51, "PBEsol": -1.49}, "initial-state_part_in_r²SCAN_eV": -0.26, "final-state_part_in_r²SCAN_eV": -1.21}], "in_r²SCAN": {"bader_charge_without_and_with_the_hole_e": [-1.4, -0.79], "species'_gain_of_bader_electrons_with_the_hole": 0.33, "correction_for_the_hole's_images_already_included_eV": 2.27}}, {"line": "C 1s", "atom": "C2", "which_is": "C in C4H8O, bonded to H, O and C, and to C of the surface", "atoms_like_it_with_itself": 1, "bond_lengths_ang": {"H": [1.09], "O": [1.45], "C": [1.52], "surface C": [1.52]}, "height_over_the_clean_face's_outermost_heavy_atom_ang": -1.1, "binding_energy_eV": {"r²SCAN": 291.03, "HSE06": 291.1, "PBEsol": 291.02}, "shifts": [{"from": "free butanal's C bonded to H, O and C", "eV": {"r²SCAN": -2.62, "HSE06": -2.69, "PBEsol": -2.57}, "initial-state_part_in_r²SCAN_eV": -1.12, "final-state_part_in_r²SCAN_eV": -1.5}], "in_r²SCAN": {"bader_charge_without_and_with_the_hole_e": [0.48, -0.56], "species'_gain_of_bader_electrons_with_the_hole": 0.63, "correction_for_the_hole's_images_already_included_eV": 2.29}}, {"line": "C 1s", "atom": "C3", "which_is": "C in C4H8O, bonded to 2 H and 2 C", "atoms_like_it_with_itself": 2, "bond_lengths_ang": {"H": [1.1, 1.1], "C": [1.52, 1.52]}, "height_over_the_clean_face's_outermost_heavy_atom_ang": 0.2, "binding_energy_eV": {"r²SCAN": 289.4, "HSE06": 289.42, "PBEsol": 289.42}, "shifts": [{"from": "free butanal's C bonded to 2 H and 2 C (the one at 291.14 eV in r²SCAN, 1.50 and 1.52 Å from its heavy neighbours)", "eV": {"HSE06": -1.76, "PBEsol": -1.77}, "initial-state_part_in_r²SCAN_eV": -0.86, "final-state_part_in_r²SCAN_eV": -0.88}], "in_r²SCAN": {"bader_charge_without_and_with_the_hole_e": [0.08, -1.09], "species'_gain_of_bader_electrons_with_the_hole": 0.21, "correction_for_the_hole's_images_already_included_eV": 2.42}}, {"line": "C 1s", "atom": "C4", "which_is": "C in C4H8O, bonded to 3 H and C", "atoms_like_it_with_itself": 1, "bond_lengths_ang": {"H": [1.09, 1.09, 1.09], "C": [1.52]}, "height_over_the_clean_face's_outermost_heavy_atom_ang": 2.6, "binding_energy_eV": {"r²SCAN": 289.73, "HSE06": 289.74, "PBEsol": 289.73}, "shifts": [{"from": "free butanal's C bonded to 3 H and C", "eV": {"r²SCAN": -1.06, "HSE06": -1.05, "PBEsol": -1.09}, "initial-state_part_in_r²SCAN_eV": -0.46, "final-state_part_in_r²SCAN_eV": -0.6}], "in_r²SCAN": {"bader_charge_without_and_with_the_hole_e": [0.08, -1.08], "species'_gain_of_bader_electrons_with_the_hole": 0.1, "correction_for_the_hole's_images_already_included_eV": 2.66}}, {"line": "Si 2p3/2", "atom": "Si5", "which_is": "surface Si bonded to 2 O and C, and to O of the species", "atoms_like_it_with_itself": 1, "bond_lengths_ang": {"O": [1.63, 1.64], "C": [1.84], "species O": [1.62]}, "height_over_the_clean_face's_outermost_heavy_atom_ang": -1.8, "binding_energy_eV": {"r²SCAN": 106.98, "HSE06": 107.0, "PBEsol": 106.81}, "shifts": [{"from": "the substrate's own line", "eV": {"r²SCAN": -1.11, "HSE06": -1.1, "PBEsol": -1.02}, "initial-state_part_in_r²SCAN_eV": -0.97, "final-state_part_in_r²SCAN_eV": -0.14}], "in_r²SCAN": {"bader_charge_without_and_with_the_hole_e": [3.12, 3.01], "correction_for_the_hole's_images_already_included_eV": 2.22}}, {"line": "C 1s", "atom": "C6", "which_is": "surface C bonded to 3 H, and to C of the species", "atoms_like_it_with_itself": 1, "bond_lengths_ang": {"H": [1.09, 1.09, 1.09], "species C": [1.52]}, "height_over_the_clean_face's_outermost_heavy_atom_ang": -1.7, "binding_energy_eV": {"r²SCAN": 289.2, "HSE06": 289.2, "PBEsol": 289.16}, "in_r²SCAN": {"bader_charge_without_and_with_the_hole_e": [-0.01, -1.14], "correction_for_the_hole's_images_already_included_eV": 2.25}}], "agreement_of_the_functionals": {"shifts_whose_sign_they_agree_on": 6, "shifts_whose_sign_they_disagree_on": 0, "their_mean_span": "0.07 eV, or 5% of the shifts' mean size"}, "clean_face's_top_atoms'_binding_energies_in_r²SCAN_eV": ["C bonded to 3 H and Si, 0.7 Å deep: 289.31", "Si bonded to 3 O and C, 1.6 Å deep: 107.43", "O bonded to 2 Si, 1.6 Å deep: 537.11", "Si bonded to 2 O and 2 C, 1.8 Å deep: 106.66", "Si bonded to 4 O, 2.1 Å deep: 108.08"], "structure": {"about": "In Å, with z along the outward normal. The atoms with lines are numbered, and the rest of the species and the slab's nearest atoms follow.", "cell_ang": [[12.048, 0.0, 0.0], [-0.184, 12.041, 0.0], [0.0, 0.0, 24.0]], "atoms": ["O1 0.00 0.00 0.00", "C2 -1.34 0.48 -0.25", "C3 -1.91 1.01 1.05", "C4 -2.58 0.61 3.45", "Si5 1.25 -0.15 -1.02", "C6 -2.18 -0.61 -0.90", "C -2.10 -0.02 2.15", "H -2.73 -0.13 4.23", "H -3.53 1.13 3.30", "H -1.86 1.35 3.82", "H -1.16 -0.55 2.32", "H -2.82 -0.78 1.83", "H -1.24 1.80 1.41", "H -2.86 1.50 0.83", "H -1.27 1.32 -0.95", "H -2.24 -1.49 -0.27", "H -3.20 -0.23 -1.07", "H -1.77 -0.90 -1.86", "O 0.73 0.02 -2.56", "O 2.40 0.97 -0.66", "C 2.13 -1.76 -0.84", "H -0.21 3.07 -0.76", "H -0.04 -2.15 0.70", "O -0.87 1.99 -3.15", "H 1.57 -2.53 -1.34", "H 3.08 -1.71 -1.36", "H 2.30 -2.03 0.20", "Si 4.00 0.66 -0.64", "H 0.08 4.24 0.53", "Si 0.40 1.11 -3.68", "H -1.13 -3.44 1.23", "C 0.03 4.11 -0.56", "Si -2.33 2.41 -3.73", "C -0.14 -3.23 0.82", "O -3.34 3.25 -2.79", "O 4.40 0.21 -2.20", "O -5.04 3.58 -0.77", "O -2.73 4.64 -0.69", "O -0.27 -3.28 -2.11"]}, "run_times": ["the ground state of a slab in VASP, in PBEsol and then r²SCAN and then HSE06, with its answer to a field (126 atoms): 1,488 s on 16 vCPUs (AMD EPYC).", "a core hole of a slab in VASP, in PBEsol and then r²SCAN and then HSE06, 6 runs (126 atoms): 515 to 828 s each on 16 vCPUs (AMD EPYC, Intel Xeon)."]}